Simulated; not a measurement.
{"material": "amorphous Hf₃₀Sr₂₉Al₂₁Ti₂₀ oxide", "family": "amorphous high-κ oxides", "design": {"base": "Al", "second": "Hf", "second_percent": 30, "third": "Sr", "third_percent": 29, "fourth": "Ti", "fourth_percent": 20, "nitrogen": 0}, "nominal_atomic_percent": {"Al": 8.06, "Hf": 11.52, "O": 61.61, "Sr": 11.13, "Ti": 7.68}, "method": "One cell of this glass, which learned potentials quenched from the melt and DFT then relaxed. One cell's values scatter about the glass's. Springs kept the hot anions from pairing. So fast a quench leaves more disorder than a real glass has, and the composition may really crystallise or unmix. VASP then calculated the cells in r²SCAN+rVV10 at one k-point, without spin. A cell counts as relaxed if no force is over 0.15 eV/Å. A learned potential proposes how the ions follow a strain or a field, and directions in which it slides are pinned. That can leave one cell's modulus a fifth too high. The moduli are Voigt's averages, an upper bound. Neighbours are counted within 1.32 times the cation's usual distance to its three nearest anions, and their means are over the cations. The mean bond length averages each kind of bond's median. The formation energy is from the elements' crystals and molecules, whose runs had their own cutoff and k-meshes, with no correction. The electrons' responses are plain r²SCAN's. The spectrum is of independent electrons on a finer mesh, with the empty bands raised by HSE06's shift. Tauc's line is fitted where α is 30,000 to 200,000 per cm, and no gap is given where it ends well below the cells' lowest transitions. The index is at 633 nm, from ε∞ in a finite field, with that spectrum's dispersion.", "check_against_measurements": {"summary": "Against measurements on dense films and bulk glasses of oxides and oxynitrides, this method's mean error, and its root-mean-square error in a change, were: density 1% low and 5% (45 cases); Young's modulus 18% low and 21% (29 cases); index 1% high and 3% (34 cases); dielectric constant κ 3% low and 37% (76 cases); Tauc gap 13% low and 23% (31 cases, and 1 with no value). Over amorphous materials of all sorts, they were 1% high and 2% for 50 bond lengths, and 1% high and 13% for 53 coordination numbers. No formation energy or thermal conductivity was compared.", "properties": {"density": {"bar": "met", "least_change_taken_as_resolved": "12%"}, "Young's modulus": {"bar": "missed, with an error in a change of 21% (23% among films), against a bar of 11% and 64% for predicting no change", "least_change_taken_as_resolved": "26%"}, "refractive index": {"bar": "missed, with an error in a change of 4.1% among films, against a bar of 3.5% and 19% for predicting no change", "least_change_taken_as_resolved": "7%"}, "dielectric constant κ": {"bar": "missed, with an error in a change of 37% (45% among films), against a bar of 15% and 90% for predicting no change", "least_change_taken_as_resolved": "57%"}, "Tauc gap": {"bar": "missed, with an error in a change of 23%, against a bar of 9% and 39% for predicting no change", "least_change_taken_as_resolved": "26%"}, "mean bond length": {"bar": "missed, with an error in a change of 2.7% among films, against a bar of 2% and 22% for predicting no change", "least_change_taken_as_resolved": "4%"}, "mean coordination number": {"bar": "missed, with an error in a change of 13% (15% among films), against a bar of 10% and 69% for predicting no change", "least_change_taken_as_resolved": "17%"}}}, "atoms_in_the_cell": {"Al": 8, "Hf": 11, "O": 61, "Sr": 11, "Ti": 8}, "density_g_per_cm3": 5.513, "youngs_modulus_gpa": 86.179, "mean_coordination": 5.895, "mean_bond_length_angstrom": 2.215, "formation_energy_ev_per_atom": -3.44, "bulk_modulus_gpa": 65.065, "shear_modulus_gpa": 33.683, "failures": [], "structure_from_the_learned_potential": {"cubic_cell_side_angstrom": 11.099, "positions_angstrom": {"Al": [[6.546, 7.593, 10.269], [5.156, 9.933, 9.604], [10.819, 1.757, 10.288], [9.334, 2.873, 8.105], [5.158, 6.795, 6.158], [4.426, 9.936, 6.568], [10.993, 6.971, 6.839], [4.477, 9.81, 1.469]], "Hf": [[7.058, 4.128, 6.937], [5.429, 1.611, 2.223], [8.005, 3.158, 3.173], [10.855, 5.205, 1.29], [1.673, 2.432, 6.651], [10.475, 4.436, 5.081], [4.403, 5.17, 9.168], [2.613, 2.779, 0.463], [9.601, 6.055, 9.279], [2.156, 10.875, 9.319], [2.306, 0.479, 3.927]], "O": [[6.779, 6.093, 6.386], [7.795, 7.327, 4.066], [2.875, 10.134, 2.189], [0.433, 5.721, 7.963], [5.847, 10.902, 1.533], [9.914, 6.243, 5.755], [4.73, 8.633, 2.794], [10.795, 2.712, 7.141], [2.553, 3.848, 7.946], [3.103, 9.801, 5.38], [9.424, 9.049, 2.155], [7.334, 8.162, 0.669], [1.215, 9.709, 3.845], [2.495, 5.86, 9.78], [8.874, 4.586, 8.129], [1.162, 7.816, 6.018], [6.074, 4.138, 8.726], [9.272, 2.245, 9.7], [1.692, 9.089, 10.195], [3.851, 2.78, 2.064], [7.992, 4.326, 4.953], [3.105, 2.124, 5.141], [10.18, 9.536, 5.561], [0.065, 7.22, 1.25], [4.388, 0.589, 3.728], [9.101, 10.428, 8.021], [3.868, 9.901, 8.304], [1.653, 4.438, 1.32], [4.196, 6.293, 7.516], [4.414, 9.114, 10.992], [5.408, 3.19, 6.24], [0.963, 9.837, 7.706], [2.671, 0.815, 10.965], [5.391, 8.534, 6.204], [3.956, 3.543, 10.387], [1.269, 4.079, 5.38], [7.756, 6.702, 9.335], [5.019, 6.078, 4.537], [2.373, 7.219, 3.185], [7.001, 2.47, 1.368], [7.071, 4.884, 2.641], [10.826, 5.281, 3.344], [9.861, 2.737, 4.202], [5.806, 0.4, 9.858], [6.392, 2.115, 3.958], [5.265, 0.386, 6.416], [10.419, 1.039, 0.731], [10.129, 7.794, 8.176], [0.974, 0.635, 5.553], [1.093, 1.447, 2.696], [9.742, 9.148, 10.515], [9.621, 3.455, 1.732], [2.56, 1.168, 7.911], [5.287, 6.327, 10.513], [6.352, 8.83, 9.076], [1.087, 2.845, 10.095], [0.171, 0.23, 9.549], [8.037, 2.351, 7.063], [10.947, 4.947, 10.301], [8.859, 0.952, 2.917], [9.096, 6.06, 0.33]], "Sr": [[7.9, 0.419, 10.956], [2.672, 7.307, 0.602], [2.862, 4.752, 3.68], [10.652, 7.683, 3.775], [7.14, 9.294, 2.962], [7.774, 8.29, 7.197], [7.105, 4.588, 0.148], [0.582, 10.068, 1.132], [4.816, 1.959, 8.517], [9.452, 0.814, 5.739], [2.417, 7.805, 8.186]], "Ti": [[10.34, 1.821, 2.393], [0.806, 9.734, 5.808], [4.966, 1.712, 5.242], [6.913, 5.85, 4.257], [10.429, 9.719, 8.821], [1.351, 4.601, 9.127], [9.212, 8.001, 0.74], [3.066, 8.751, 3.646]]}}, "structure_relaxed_by_dft": {"cubic_cell_side_angstrom": 11.069, "positions_angstrom": {"Al": [[6.503, 7.563, 10.236], [5.147, 9.892, 9.569], [10.774, 1.743, 10.281], [9.287, 2.846, 8.098], [5.148, 6.777, 6.129], [4.419, 9.921, 6.54], [10.961, 6.962, 6.824], [4.481, 9.773, 1.462]], "Hf": [[7.044, 4.13, 6.915], [5.421, 1.608, 2.214], [7.999, 3.147, 3.154], [10.825, 5.205, 1.294], [1.661, 2.425, 6.625], [10.409, 4.437, 5.087], [4.368, 5.134, 9.126], [2.594, 2.756, 0.489], [9.577, 6.044, 9.249], [2.149, 10.843, 9.293], [2.315, 0.484, 3.904]], "O": [[6.766, 6.087, 6.366], [7.783, 7.331, 4.065], [2.886, 10.108, 2.201], [0.417, 5.701, 7.94], [5.848, 10.865, 1.53], [9.854, 6.254, 5.757], [4.724, 8.602, 2.79], [10.758, 2.684, 7.147], [2.555, 3.837, 7.931], [3.086, 9.81, 5.366], [9.393, 9.031, 2.153], [7.295, 8.168, 0.655], [1.204, 9.688, 3.826], [2.478, 5.839, 9.747], [8.844, 4.562, 8.111], [1.163, 7.799, 5.996], [6.053, 4.118, 8.701], [9.222, 2.239, 9.703], [1.696, 9.046, 10.164], [3.842, 2.787, 2.083], [7.985, 4.317, 4.94], [3.093, 2.123, 5.12], [10.131, 9.505, 5.546], [0.085, 7.213, 1.25], [4.394, 0.592, 3.715], [9.052, 10.42, 7.999], [3.86, 9.877, 8.272], [1.656, 4.45, 1.319], [4.18, 6.28, 7.483], [4.417, 9.065, 10.957], [5.38, 3.211, 6.209], [0.951, 9.822, 7.682], [2.674, 0.797, 10.953], [5.379, 8.52, 6.144], [3.932, 3.517, 10.365], [1.241, 4.078, 5.381], [7.729, 6.668, 9.323], [5.017, 6.047, 4.509], [2.367, 7.185, 3.191], [6.992, 2.468, 1.36], [7.101, 4.891, 2.613], [10.725, 5.27, 3.341], [9.844, 2.729, 4.188], [5.799, 0.385, 9.833], [6.386, 2.122, 3.94], [5.269, 0.393, 6.395], [10.397, 0.992, 0.743], [10.11, 7.786, 8.163], [0.958, 0.646, 5.523], [1.134, 1.484, 2.659], [9.707, 9.151, 10.494], [9.631, 3.424, 1.7], [2.555, 1.169, 7.888], [5.246, 6.297, 10.481], [6.33, 8.785, 9.018], [1.073, 2.829, 10.096], [0.171, 0.236, 9.522], [8.0, 2.338, 7.036], [10.905, 4.928, 10.278], [8.818, 0.953, 2.905], [9.072, 6.053, 0.339]], "Sr": [[7.886, 0.376, 10.945], [2.702, 7.238, 0.619], [2.869, 4.709, 3.688], [10.626, 7.671, 3.762], [7.145, 9.323, 3.005], [7.772, 8.27, 7.141], [7.099, 4.541, 0.096], [0.591, 9.989, 1.129], [4.819, 1.94, 8.491], [9.405, 0.803, 5.718], [2.406, 7.782, 8.169]], "Ti": [[10.33, 1.806, 2.386], [0.796, 9.718, 5.785], [4.959, 1.725, 5.225], [6.906, 5.844, 4.221], [10.387, 9.706, 8.795], [1.331, 4.575, 9.109], [9.16, 7.989, 0.734], [3.069, 8.717, 3.649]]}}, "run_times": ["melt and quench on the learned potential PET-MAD-S 1.6 (with VASP's single points, to correct its pressure), 6 runs (96 to 102 atoms): 7,700 to 10,337 s each on 4 vCPUs (AMD EPYC).", "r²SCAN+rVV10 relaxation in VASP, 6 runs (96 to 102 atoms): 389 to 2,246 s each on 16 vCPUs (AMD EPYC, Intel Xeon).", "r²SCAN response to a field in VASP, 4 runs (99 to 102 atoms): 1,329 to 2,145 s each on 16 vCPUs (AMD EPYC, Intel Xeon).", "r²SCAN+rVV10 force constants in VASP, 4 runs (99 to 102 atoms): 882 to 1,309 s each on 16 vCPUs (AMD EPYC, Intel Xeon).", "r²SCAN+rVV10 elastic constants in VASP, 6 runs (96 to 102 atoms): 1,088 to 1,919 s each on 16 vCPUs (AMD EPYC, Intel Xeon).", "HSE06 levels in VASP, 4 runs (99 to 102 atoms): 270 to 361 s each on 16 vCPUs (AMD EPYC).", "r²SCAN optical spectrum in VASP, 4 runs (99 to 102 atoms): 678 to 1,083 s each on 16 vCPUs (AMD EPYC)."]}